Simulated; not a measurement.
{"material": "A free film of rutile (P4₂/mnm) TiO2 with (101) faces, 6 layers of cations thick, in a 2×1 cell, at its crystal's own lattice, with 5 × (H2O taken up) on each face of the cell", "series": ["A free film of rutile (P4₂/mnm) TiO2 with (101) faces, 6 layers of cations thick, in a 2×1 cell, at its crystal's own lattice, with n × (H2O taken up) on each face of the cell. What changes is the number n.", "A free film of rutile (P4₂/mnm) TiO2 with (101) faces, 6 layers of cations thick, in a 2×1 cell, at its crystal's own lattice, with both faces ended alike. What changes is the ending.", "A free film of a compound in the phase rutile (P4₂/mnm) with (101) faces, 6 layers of cations thick, in a 2×1 cell, at its crystal's own lattice, with 5 × (H2O taken up) on each face of the cell. What changes is the compound."], "method": "Plane-wave PAW DFT in VASP 6.6.1, with static nuclei and a 600 eV cutoff, on a neutral periodic film of Ti24O58H20 with 14 Å of vacuum and a dipole correction. It was cut from the crystal's r²SCAN+rVV10 structure (indexed on a cell of 4.584, 4.584 and 2.951 Å at 90.0°, 90.0° and 90.0°), with a face of 9.168 × 5.451 Å at 90.0°. Energies are on a 1×2 k-mesh that is shifted off Γ. Levels are on a 2×2 one with Γ, which can miss a band's edge, and so are HSE06's energies, as differences from r²SCAN+rVV10's. One-shot HSE06 is HSE06's energy and levels on r²SCAN+rVV10's orbitals, without self-consistency. There is no vibrational energy, substrate or electrode. The learned potential PET-MAD, with an electrostatic term of ours, relaxed 867 arrangements of a face on 1 cut of the crystal, with the inside held, and then 48 whole films. It also relaxed 7 starts made from the forms that like films take at another thickness or strain, in a smaller cell or in a like compound. With steps from PET-MAD, r²SCAN+rVV10 relaxed 8 structures, and this is the lowest that keeps the phase. The others ended +0.03, +0.09, +0.10, +0.10, +0.10, +0.11 and +0.13 eV from it. No larger cell was searched, and no other phase unless this film or a like one fell into it. Its cations were cut only as they can be in the face's smallest cell. Every atom was free, with no symmetry. The other functionals' values are single points on that structure and on its crystal's. By our own marks, a film keeps its phase if at most a twentieth of its middle layers' bonds break, as few are new, and as vectors they lie within 0.35 Å of the crystal's on average. A bond that moves by over 1.2 Å counts as broken.", "known_errors": ["r²SCAN+rVV10's adsorption energies of water, with no vibrations, against 10 heats measured on oxides' powders: 39% off on average (our mark is 25%), and 10 are too large in size; the changes between them are 59% off (mark 50%), and 26 of 33 go the right way. This missed our marks.", "r²SCAN+rVV10's adsorption energies of water and ammonia, with no vibrations, against 6 from thermal desorption off single faces of TiO2 and MgO: 24% off on average (our mark is 25%), and 5 are too large in size; the changes between them are 40% off (mark 50%), and 6 of 6 go the right way. This met our marks.", "r²SCAN+rVV10's surface energies with water, against 7 measured on powders: 62% off on average (our mark is 25%), and 0 are too large in size; the changes between them are 92% off (mark 50%), and 13 of 17 go the right way. This missed our marks.", "The crystals' ionisation energies in HSE06, one-shot or self-consistent, against 9 from photoemission on oxides and GaN: 7% off on average (our mark is 10%), and 3 are too large in size; the changes between them are 71% off (mark 50%), and 24 of 27 go the right way. This missed our marks.", "A search with twice the effort, from another seed, found a lower form, by over 0.02 J/m², in 3 of 34 films with an ending or moved ions that keep their phase. The largest gain was 0.09 J/m², or 8% of their mean surface energy.", "The records give the forms so found, but a film with no such start may have missed as much.", "With hydrogen on the faces, the levels depend on which of several nearly tied arrangements is lowest. In 33 of our first 94 watered films with several forms, those within 0.1 eV of each other differed by over 0.5 eV in the vacuum's step, and by up to 1.9 eV, or 30% of an ionisation energy.", "In PBEsol, Quantum ESPRESSO's energies for each area differ from VASP's by 1.1% on average, in 82 of our bare films.", "On average over the 83 of our bare TiO2 films that had both, one-shot HSE06 differs from self-consistent HSE06 by 1.2% in the energy for each area, -0.04 eV (-0.4%) in the ionisation energy and +0.40 eV (+10.1%) in the gap.", "All these functionals put the anatase, brookite and α-PbO₂-type crystals under rutile, but calorimetry has the first two 27 and 7 meV per cation over it (Ranade et al., 2002), so comparisons of TiO2's phases are biased against rutile."], "doubts": ["Some of these results are doubtful; see the notes after them."], "thickness_at_the_crystal's_density_nm": 1.49, "r²SCAN+rVV10_phase": "Of the 72 bonds that its middle has as cut, it has broken 0, and it has made 0 new. As vectors they lie 0.07 Å from the crystal's. The coordination there is 5.9. So it keeps its phase.", "energies": {"about": "The film's energy over that of its crystal and the gases, for the area of its two faces, so it's their mean. The cell takes up 10 H2O, as free molecules at 0 K.", "surface_energy_J_per_m2": {"r²SCAN+rVV10": -0.561, "r²SCAN": -0.544, "PBEsol": -0.669, "LDA": -1.093, "one-shot HSE06": -0.381}, "the_compound's_usual_phase": "rutile (P4₂/mnm)", "the_film's_energy_over_that_phase's_crystal_and_the_gases_meV_per_cation": {"r²SCAN+rVV10": -145.8, "r²SCAN": -141.3, "PBEsol": -174.0, "LDA": -284.1, "one-shot HSE06": -99.0}, "coverage": "10.00 × (H2O taken up) per nm²", "energy_of_the_change_from_the_bare_film_eV": {"for": "each (H2O taken up)", "r²SCAN+rVV10": -1.262, "r²SCAN": -1.112, "PBEsol": -1.122, "LDA": -1.533, "one-shot HSE06": -0.926, "methods_agree_on_the_sign": "yes"}}, "r²SCAN+rVV10_stress": {"about": "The film's stress beyond its crystal's, as the mean of its two faces. It's positive where a face would shrink, and x is along the cell's first axis.", "surface_stress_N_per_m": {"xx": -0.52, "yy": -1.01, "xy": 0.29}}, "levels_eV": {"the_top's_vacuum_over_the_bottom's": {"r²SCAN+rVV10": -0.22, "r²SCAN": -0.22, "PBEsol": -0.2, "LDA": -0.19}, "about_the_edges": "Against the vacuum beside each face. The film's own edges are its last filled and first empty levels, wherever in the film they lie. The crystal's edges are those of the bulk, placed by the mean potential at the middle layers' cations, so they leave out surface states and confinement.", "the_film's_own_edges": {"r²SCAN+rVV10": {"top": {"ionisation_energy": 6.03, "electron_affinity": 3.63}, "bottom": {"ionisation_energy": 6.24, "electron_affinity": 3.85}, "gap": 2.4}, "one-shot HSE06": {"top": {"ionisation_energy": 6.72, "electron_affinity": 2.73}, "bottom": {"ionisation_energy": 6.94, "electron_affinity": 2.94}, "gap": 4.0}}, "the_crystal's_edges": {"r²SCAN+rVV10": {"top": {"ionisation_energy": 5.94, "electron_affinity": 3.74}, "bottom": {"ionisation_energy": 6.16, "electron_affinity": 3.96}, "gap": 2.2}, "one-shot HSE06": {"top": {"ionisation_energy": 6.63, "electron_affinity": 2.83}, "bottom": {"ionisation_energy": 6.85, "electron_affinity": 3.04}, "gap": 3.81}}, "change_in_the_crystal's_ionisation_energy_from_the_bare_film_as_the_faces'_mean": {"r²SCAN+rVV10": -0.84, "one-shot HSE06": -0.84, "methods_agree_on_the_sign": "yes"}}, "r²SCAN+rVV10_structure": {"about": "Coordinations are Hoppe's effective ones, with their weighted bond lengths. An anion's charge is Bader's, with its hydrogens'. A face's anions are those down to 1.2 Å under its outer layer of cations.", "space_group_within_0.05_A": "P1", "its_cut_leaves_two_like_faces": true, "the_crystal": {"coordination": 6.0, "bond_A": 1.954, "bader_charge_e": 2.37, "anions": ["8 O on 3 cations at 1.95 Å, -1.18 e"]}, "layers_of_cations_from_the_top": {"coordination": [5.2, 5.9, 5.9, 5.9, 5.9, 5.4], "bond_A": [1.93, 1.949, 1.953, 1.952, 1.949, 1.935], "bader_charge_e": [2.34, 2.36, 2.37, 2.37, 2.36, 2.35]}, "spacings_between_them_A": [2.406, 2.528, 2.446, 2.52, 2.434], "their_changes_from_the_crystal's_percent": [-3.0, 1.9, -1.4, 1.6, -1.9], "each_face's_anions_and_any_foreign_ones_inside": {"top": ["4 O on 2 cations at 1.88 Å, -1.16 e", "4 O on 3 cations at 1.99 Å, -1.20 e", "1 OH2 on 0 cations, +0.01 e", "4 OH2 on 1 cation at 2.18 Å, +0.02 e"], "bottom": ["3 O on 2 cations at 1.87 Å, -1.15 e", "4 O on 3 cations at 1.98 Å, -1.19 e", "1 OH on 1 cation at 1.95 Å, -0.63 e", "1 OH on 2 cations at 2.01 Å, -0.62 e", "1 OH2 on 0 cations, +0.02 e", "3 OH2 on 1 cation at 2.17 Å, +0.02 e"]}, "cell_A": [[9.168, 0.0, 0.0], [0.0, 5.451, 0.0], [0.0, 0.0, 33.9]], "fractional_positions": {"H": "0.2164 0.0455 0.7935; 0.1388 0.1746 0.7590; 0.3243 0.3251 0.7573; 0.8400 0.2620 0.7492; 0.9075 0.7565 0.7490; 0.4070 0.7299 0.7433; 0.4681 0.3372 0.7288; 0.7767 0.8585 0.7259; 0.2818 0.8712 0.7249; 0.9702 0.3561 0.7245; 0.7708 0.5804 0.2837; 0.2153 0.5229 0.2775; 0.5270 0.0185 0.2773; 0.0303 0.0569 0.2737; 0.0864 0.6570 0.2596; 0.6153 0.7970 0.2591; 0.6353 0.3402 0.2539; 0.1744 0.0664 0.2456; 0.3622 0.2178 0.2424; 0.2881 0.3365 0.2065", "O": "0.1844 0.2045 0.7847; 0.3735 0.4184 0.7360; 0.8764 0.9066 0.7360; 0.8716 0.4082 0.7352; 0.3829 0.8980 0.7349; 0.1041 0.2081 0.7072; 0.6047 0.2116 0.7067; 0.1419 0.7081 0.7065; 0.6444 0.7126 0.7061; 0.3476 0.1393 0.6628; 0.8478 0.1388 0.6626; 0.8998 0.6401 0.6625; 0.3995 0.6387 0.6622; 0.1504 0.4191 0.6338; 0.0972 0.9196 0.6333; 0.6511 0.4206 0.6333; 0.5968 0.9209 0.6331; 0.4012 0.3490 0.5894; 0.9015 0.3485 0.5893; 0.3463 0.8493 0.5892; 0.8465 0.8489 0.5892; 0.0962 0.6268 0.5608; 0.1516 0.1273 0.5608; 0.6517 0.1274 0.5607; 0.5958 0.6274 0.5605; 0.8468 0.5571 0.5162; 0.3461 0.5564 0.5161; 0.9009 0.0573 0.5161; 0.4008 0.0564 0.5161; 0.1506 0.8330 0.4874; 0.5969 0.3326 0.4873; 0.6511 0.8329 0.4873; 0.0964 0.3333 0.4872; 0.4006 0.7621 0.4430; 0.9016 0.7629 0.4428; 0.3460 0.2628 0.4428; 0.8453 0.2621 0.4427; 0.6504 0.5407 0.4146; 0.0967 0.0414 0.4142; 0.5951 0.0397 0.4141; 0.1519 0.5411 0.4139; 0.8991 0.4719 0.3703; 0.8463 0.9725 0.3702; 0.4024 0.4663 0.3697; 0.3459 0.9672 0.3696; 0.6003 0.7442 0.3411; 0.1499 0.2509 0.3410; 0.6484 0.2411 0.3407; 0.0930 0.7527 0.3404; 0.3516 0.6841 0.2979; 0.8951 0.1849 0.2974; 0.3911 0.1826 0.2963; 0.8510 0.6800 0.2957; 0.6115 0.4875 0.2684; 0.1139 0.4917 0.2683; 0.6257 0.9688 0.2680; 0.1245 0.9746 0.2670; 0.3131 0.1796 0.2176", "Ti": "0.5146 0.9515 0.6836; 0.2370 0.4511 0.6834; 0.7338 0.4503 0.6834; 0.0132 0.9456 0.6829; 0.7571 0.1314 0.6127; 0.2587 0.1335 0.6125; 0.9907 0.6301 0.6121; 0.4912 0.6324 0.6121; 0.7440 0.8492 0.5381; 0.2439 0.8475 0.5380; 0.0049 0.3446 0.5377; 0.5049 0.3461 0.5372; 0.7550 0.5460 0.4663; 0.2543 0.5491 0.4658; 0.4940 0.0384 0.4652; 0.9953 0.0469 0.4652; 0.7379 0.2583 0.3925; 0.2505 0.2636 0.3918; 0.0066 0.7606 0.3917; 0.5069 0.7495 0.3892; 0.9922 0.4391 0.3220; 0.7622 0.9697 0.3206; 0.2592 0.9460 0.3200; 0.4898 0.4510 0.3154"}}, "notes_on_the_results": {"doubts": ["Some of its molecules are on no cation, and can turn at little cost, so its levels and the vacuum's step are those of just one of many nearly tied arrangements."]}, "run_times": ["a crystal's r²SCAN+rVV10 relaxation in VASP, with steps from PET-MAD (6 atoms): 218 s on 8 vCPUs (AMD EPYC).", "a search of the faces with the learned potential PET-MAD, 5 runs (36 to 102 atoms): 163 to 1,299 s each on 16 vCPUs (AMD EPYC, Intel Xeon).", "a film's r²SCAN+rVV10 relaxation in VASP, with steps from PET-MAD, 3 runs (36 atoms): 621 to 879 s each on 16 vCPUs (AMD EPYC).", "a film's r²SCAN+rVV10 relaxation in VASP, with steps from PET-MAD, 13 runs (102 atoms): 677 to 2,463 s each on 32 vCPUs (AMD EPYC, Intel Xeon).", "relaxations with the learned potential PET-MAD, 4 runs (36 to 102 atoms): 23 to 87 s each on 8 vCPUs (AMD EPYC, Intel Xeon).", "a film's single points in VASP, in r²SCAN+rVV10, r²SCAN, PBEsol and the LDA, with Bader's charges by critic2 (102 atoms): 2,239 s on 32 vCPUs (AMD EPYC).", "a film's one-shot HSE06 single point in VASP, after one in r²SCAN+rVV10 (102 atoms): 3,128 s on 32 vCPUs (AMD EPYC).", "a crystal's single points in VASP, in r²SCAN+rVV10, r²SCAN, PBEsol and the LDA, with Bader's charges by critic2, 3 runs (6 to 12 atoms): 161 to 269 s each on 8 vCPUs (AMD EPYC).", "a crystal's one-shot HSE06 single point in VASP, after one in r²SCAN+rVV10, 3 runs (6 to 12 atoms): 209 to 368 s each on 8 vCPUs (AMD EPYC).", "a film's single points in VASP, in r²SCAN+rVV10, r²SCAN, PBEsol and the LDA, with Bader's charges by critic2 (36 atoms): 928 s on 16 vCPUs (AMD EPYC).", "a film's one-shot HSE06 single point in VASP, after one in r²SCAN+rVV10 (36 atoms): 725 s on 16 vCPUs (AMD EPYC).", "a film's HSE06 single point in VASP, after one in r²SCAN+rVV10 (36 atoms): 5,758 s on 32 vCPUs (Intel Xeon).", "a crystal's HSE06 single point in VASP, after one in r²SCAN+rVV10 (6 atoms): 2,402 s on 16 vCPUs (AMD EPYC).", "a molecule's r²SCAN+rVV10 relaxation in VASP, and its single points in the other functionals (3 atoms): 457 s on 16 vCPUs (AMD EPYC)."]}